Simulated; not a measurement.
{"formula": "SrLaGaO4", "space_group": "I4mm", "property": "large polarons", "method": {"name": "r²SCAN, by Fröhlich's model and Feynman's solution of it, from the band masses, the Born charges and the vibrations at Γ", "program": "dft", "known_error": "In our tests on six simple semiconductors and halides, the electrons' coupling lay within 20% of the value that follows from measurements in five (listed by Devreese, arXiv:cond-mat/0004497) and was half of it in CuCl (whose measured phonon we took from memory), and holes, edges of d or f bands and compounds of Pb, Bi or Po weren't tested."}, "notes": ["Masses are in electron masses, at the polar phonons' energy from each band edge, and α is the Fröhlich coupling. The model leaves out short-range forces, which can trap a carrier whatever its α.", "Here k is in the reciprocal vectors of the cell that is given.", "The remaining notes are on the crystal's structure and ground state.", "The gap in r²SCAN is typically 20 to 30% too narrow, by our tests."], "values": {"electron_frohlich_coupling": 2.56, "electron_polaron_binding_meV": 161, "electron_polaron_mass_m_e": 1.2, "hole_frohlich_coupling": 4.91, "hole_polaron_binding_meV": 317, "hole_polaron_mass_m_e": 10, "mean_longitudinal_polar_phonon_meV": 60}, "structure": {"cell": {"a": 3.849, "c": 12.575}, "sites": [["Sr", "2a", 0, 0, 0], ["La", "2a", 0, 0, 0.2836], ["Ga", "2a", 0, 0, 0.6353], ["O", "2a", 0, 0, 0.4739], ["O", "2a", 0, 0, 0.8068], ["O", "4b", 0, 0.5, 0.147]], "relaxed_in": "r²SCAN", "starting_structure": "a calculated one from the Materials Project"}, "ground_state": {"method": "r²SCAN", "program": "dft", "energy_above_hull_meV_per_atom": 0, "magnetic_order": "none"}, "notes_on_the_results": {"notes": ["ε∞ is 4.21 and ε₀ is 26.6, and 1/ε∞ − 1/ε₀, as a mean over directions, is 0.199. The longitudinal polar modes that screen most lie between 34 and 86 meV.", "Electrons, at the zone-boundary point k = (0, 0, 1): the conductivity mass is 0.70, and α uses ⟨√m⟩² = 0.71. Summed over the polar modes, α is 2.56, and with a mean phonon of 61 meV the length √(ħ/2mω) is 9.4 Å. The polaron is bound by 161 meV, and its mass is 1.2.", "Holes, at a point near k = (0.25, 0.01, 0): the conductivity mass is 2.4, and α uses ⟨√m⟩² = 2.6. Summed over the polar modes, α is 4.91, and with a mean phonon of 60 meV the length √(ħ/2mω) is 5.0 Å. The polaron is bound by 317 meV, and its mass is 10. So heavy a carrier, with so short a length, may really be a small polaron, which this model doesn't describe. Another valley at the zone-boundary point k = (0.5, 0.5, 0.5), 0.06 eV further from the gap, is left out."]}, "run_times": {"this_property": ["r²SCAN DFPT Γ-point phonons, permittivity and Born charges with their ground state (7 atoms, 100 k-points, further k-points of its own for the field's response): 29 s on 4 vCPUs (AMD EPYC).", "r²SCAN single point with band energies, 6 runs (7 atoms, 100 k-points): from 4 s (bands at 1 k-point) to 13 s (bands at 197 k-points) on 4 vCPUs (AMD EPYC), summing to 43 s.", "Together these used 4.8 vCPU-minutes."]}}